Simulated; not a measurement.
{"title": "Rh dissolved in Cu", "series": ["Guests in Cu, on the host's site", "Rh in elemental metals, on the host's site"], "method": "Plane-wave PAW DFT in our DFT code, in a neutral periodic cell of the ideal crystal, of fixed size, at 0 K, with no zero-point energy or spin–orbit coupling. The learned potential PET-MAD-S 1.6 proposed starting structures, and gives none of the values. r²SCAN relaxed them with quicker settings: a 2×2×2 k-mesh, a smearing of 0.2 eV, coarser grids, larger cores for a host's late metals, and plane waves that fade out around 390 eV. r²SCAN's energies are single points at those structures, on a 6×6×6 mesh (interpolated from a coarser one) with that cutoff at 450 eV and a search for lower electronic and magnetic states, and are extrapolated from a smearing of 0.1 eV to none. PBEsol, RPBE and optB86b-vdW gave single points on the coarse mesh, with spin only where r²SCAN has moments and with those structures stretched to each one's own lattice, and take r²SCAN's correction for the mesh.", "definitions": "A solution energy is that of putting one guest atom in the crystal, and is positive where that costs energy. The guest comes from face-centred cubic Rh. A removed host atom joins the host. A relaxation volume is by how much the defect would swell a free crystal, from the cell's pressure. The strain energy is roughly what that swelling would take off the solution energy, and hasn't been taken off. A route's highest saddle includes the making of any vacancy, and so is its activation energy in equilibrium, along its easiest direction. Routes and sites that aren't listed aren't compared, and may be lower.", "known_errors": "These solution energies haven't been checked against measurements. In metals, solutes' activation energies by vacancies were on average 6% off the measured ones, and their differences 74%. That misses our mark for the differences. In tests, a final mesh 1.6 times as dense moved 9 solution energies by 0.03 eV on average (0.9% of their size, and 0.06 eV at most). Cells of twice the size moved 15 solution energies by 0.05 eV on average (1.4% of their size, and 0.19 eV at most). VASP in our DFT code's place moved 9 solution energies by 0.01 eV on average (0.3% of their size, and 0.03 eV at most).", "host": {"name": "Cu", "structure": "face-centred cubic", "space_group": "Fm-3m (225)", "r²SCAN lattice constants, Å": [3.576, 3.576, 3.576], "r²SCAN bulk modulus, GPa": 162, "supercell": "108 sites, at least 10.73 Å from their images"}, "sites": {"on the Cu site": {"solution energy, eV": {"r²SCAN": 0.0, "PBEsol": 0.06, "RPBE": 0.0, "optB86b-vdW": 0.03}, "agreement": "r²SCAN, PBEsol, RPBE and optB86b-vdW put it from 0.00 to 0.06 eV.", "in r²SCAN": {"guest's nearest atoms' distances, Å": {"Cu": [2.56, 2.56, 2.56, 2.56, 2.56, 2.56, 2.56, 2.56, 2.56, 2.56, 2.56, 2.56]}, "guest's Bader charge, e": -0.41, "guest's Bader volume, Å³": 15.3, "guest's moment, μB": 0.0, "relaxation volume, Å³": 3.1, "those distances in the perfect crystal, Å": {"Cu": [2.53, 2.53, 2.53, 2.53, 2.53, 2.53, 2.53, 2.53, 2.53, 2.53, 2.53, 2.53]}, "guest's distance from the site, Å": 0.0, "largest move of a host atom, Å": 0.03, "strain energy of the fixed cell, eV": 0.0, "atoms around the guest (x y z from it, Å)": "Cu -1.81 -1.81 0.00; Cu -1.81 0.00 -1.81; Cu 0.00 -1.81 -1.81; Cu 0.00 1.81 -1.81; Cu -1.81 1.81 0.00; Cu 1.81 0.00 -1.81; Cu -1.81 0.00 1.81; Cu 1.81 -1.81 0.00; Cu 0.00 -1.81 1.81; Cu 0.00 1.81 1.81; Cu 1.81 1.81 0.00; Cu 1.81 0.00 1.81"}}}, "compared": {"each route's highest saddle over the guest on its lowest site, eV": {"by vacancies": {"r²SCAN": 2.41, "PBEsol": 2.55, "RPBE": 2.09, "optB86b-vdW": 2.32}}}, "run_times": ["r²SCAN relaxation of the perfect supercell, in our DFT code (108 atoms): 44 s on 16 vCPUs (AMD EPYC).", "r²SCAN single points at the full cutoff, on the fine mesh with a search for lower electronic states, and on the coarse mesh, in our DFT code (108 atoms): 1,082 s on 16 vCPUs (AMD EPYC).", "single points in PBEsol, RPBE, optB86b-vdW, in our DFT code, 2 runs (108 atoms): 160 to 470 s each on 8 vCPUs (AMD EPYC, Intel Xeon).", "relaxations of a reference crystal or molecule in each functional, in our DFT code, 4 runs (1 atoms): 6 to 12 s each on 8 vCPUs (AMD EPYC).", "a search for single sites' forms with the learned potential PET-MAD-S 1.6, which only proposes structures (108 atoms): 50 s on 4 vCPUs (Intel Xeon).", "r²SCAN relaxations of one site, in our DFT code (108 atoms): 1,062 s on 8 vCPUs (Intel Xeon).", "r²SCAN single points at the full cutoff, on the fine mesh with a search for lower electronic states, and on the coarse mesh, in our DFT code (108 atoms): 814 s on 32 vCPUs (AMD EPYC)."]}